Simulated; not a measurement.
{"formula": "SnMoO4", "space_group": "I4_1md", "property": "effective masses", "method": {"name": "HSE06 without spin–orbit coupling or phonons, as the bare bands' conductivity masses, averaged over each edge's carriers at 300 K", "program": "dft"}, "notes": ["Spin–orbit coupling on its heavy atoms can change the masses markedly.", "Coordinates of k are in the reciprocal axes of the conventional cell.", "The remaining notes are on the crystal's structure and ground state.", "Without a U, r²SCAN can turn an insulating oxide or halide with moments into a metal.", "r²SCAN can give a metal moments that are too large, or that the real one lacks, and can choose the wrong order."], "caution": "Some of these results are doubtful; see the notes after them.", "structure": {"cell": {"a": 6.639, "c": 6.411}, "sites": [["Sn", "4a", 0, 0, 0], ["Mo", "4a", 0, 0, 0.5003], ["O", "8b", 0, 0.1931, 0.251], ["O", "8b", 0, 0.1977, 0.7454]], "relaxed_in": "r²SCAN", "starting_structure": "a calculated one, made by putting other elements into a structure from the Materials Project or the Crystallography Open Database and relaxing it with the learned potential PET-OMat"}, "values": {"electron_mass_mₑ": 0.7, "electron_mass_in_the_lightest_direction_mₑ": 0.54, "electron_mass_in_the_heaviest_direction_mₑ": 1.8, "electron_density_of_states_mass_mₑ": 0.48, "effective_density_of_conduction_states_at_300_K_per_cm3": 8.4e+18, "hole_mass_mₑ": 2.0, "hole_mass_in_the_lightest_direction_mₑ": 1.6, "hole_mass_in_the_heaviest_direction_mₑ": 4.1, "hole_density_of_states_mass_mₑ": 2.1, "effective_density_of_valence_states_at_300_K_per_cm3": 7.7e+19}, "ground_state": {"method": "r²SCAN", "program": "dft", "energy_above_hull_meV_per_atom": 72, "magnetic_order": "ferromagnetic"}, "notes_on_the_results": {"notes": ["Electrons at 300 K, from the DFT code's levels in HSE06, without spin–orbit coupling, which isn't set up here for magnets. The sums are on a k-mesh of 5,120 points, which is filled where there are carriers. HSE06's levels were found at 36 distinct points, and give a gap of 0.51 eV. The electrons lie in one valley at Γ.", "Over all their valleys, the conductivity mass is 0.54 mₑ in the ab plane and 1.78 along c, with a harmonic mean of 0.70. The density-of-states mass is 0.48 mₑ, and so the complexity factor is 0.6, which is that mass over the conductivity mass's harmonic mean in all three directions, both unrounded, to the power 3/2. Among the calculated states within 0.1 eV of the edge, the next band of its spin lies at least 1.69 eV higher at the same wavevector.", "The electrons' edge is of the majority spin. The density-of-states mass is that of one band with both spins which would hold as many carriers. The masses are averaged over any magnetic domains, with the moments held in their order, which a real crystal may have lost at 300 K.", "Holes at 300 K, from the DFT code's levels in HSE06, without spin–orbit coupling, which isn't set up here for magnets. The sums are on a k-mesh of 2,880 points, which is filled where there are carriers. HSE06's levels were found at 86 distinct points, and give a gap of 0.51 eV. The holes lie in one valley at the zone-boundary point k = (1, 0, 0).", "Over all their valleys, the conductivity mass is 1.58 mₑ in the ab plane and 4.05 along c, with a harmonic mean of 1.98. The density-of-states mass is 2.11 mₑ, and so the complexity factor is 1.1, which is that mass over the conductivity mass's harmonic mean in all three directions, both unrounded, to the power 3/2. Somewhere among the calculated states within 0.1 eV of the edge, the band meets the next of its spin.", "The holes' edge is of the majority spin. The density-of-states mass is that of one band with both spins which would hold as many carriers. The masses are averaged over any magnetic domains, with the moments held in their order, which a real crystal may have lost at 300 K.", "HSE06 can hold up moments and open a false gap in a compound of a 4d or 5d metal that is really a metal, as many ruthenates and molybdates are."], "on_the_method": {"known_error": "We have no test on magnets or on so narrow a gap, and in our tests on 15 crystals without moments and with gaps over 1 eV, HSE06's electron masses were typically 10% from the measured ones, while holes' are less sure."}}, "run_times": {"this_property": ["HSE06 single point with band energies, 18 runs (12 atoms, 5×5×5 k-mesh, spin-polarised): from 75 s (bands at 3 k-points) to 6.1 min (bands at 4 k-points) on 16 vCPUs, summing to 53 min.", "PBEsol+U single point, 5 runs (12 atoms, 3×3×3 k-mesh, spin-polarised): 4 to 16 s each on 4 vCPUs, summing to 51 s.", "PBEsol+U search for the lowest filling of the orbitals (12 atoms, 3×3×3 k-mesh, spin-polarised, light settings): 37 s on 4 vCPUs (Intel Xeon Platinum 8488C).", "Together these used 14 vCPU-hours."]}}